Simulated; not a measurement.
{"series": "A film of a wurtzite-type crystal (0001), 8 cation planes thick, at the polar bulk's lattice, between B-ended TiB₂(0001) electrodes", "what_changes": "the film", "about": "These values are gathered from the members' own records, and the series may have further members that aren't given here. A pair of members is compared in the methods that have both. The methods disagree on it if two put it in opposite orders, each by more than any stated margin, and it's otherwise too close to tell if one is within that margin. Signs are counted likewise. A percentage is null where the mean size is within the margin. Agreement between methods doesn't show that they're right.", "quantities": [{"quantity": "the electron barrier at the top electrode, with the polarisation pointing towards it, with HSE06's band edges, in eV", "methods_and_checks": ["Each is a shorted, periodic stack at 0 K, relaxed in r²SCAN+rVV10 in VASP from one domain, with interfaces that the learned potential PET-MAD proposed. The other methods are single points on that structure. The electrodes are strained onto the film, by amounts and in cells that can differ between members. An alloy is one ordered arrangement. A stack with an electrode of pure Fe, Co or Ni has collinear spin, and any other has no spin, even if it's magnetic. A barrier is the distance from the Fermi level to the film's band edge, extrapolated to its outermost cations along the straight line of the electrostatic potential at its middle's atoms, whose slope is the field. In a polar (001) fluorite that line is fitted with a tail from each face, which falls to 31% a plane, so its field is the one that the middle would have without the faces' distortions. The values with HSE06's edges are r²SCAN+rVV10's, moved by HSE06's shift of the edge in the film's bulk, so for one bulk their changes are r²SCAN+rVV10's own. These ideal interfaces miss our marks against measured ones, which are rough, oxidised and full of defects. Our 52 barriers with HSE06's edges are a mean of 0.6 eV (28%) off, counting three that we couldn't calculate as wholly wrong, and their changes between electrodes 0.47 eV (94%), with 71% of signs right. In GaN the Fermi level always came out too near the valence band, by up to 1.2 eV. In our own tests, HSE06 in the whole stack differed from its edges alone by a mean of 0.15 eV, and by up to 0.7 (25%). An electrode twice as thick moved two stacks' barriers by up to 0.07 eV (3%), and Quantum ESPRESSO matched VASP's PBEsol barriers to a mean of 0.01 eV (under 1%). Faces of nearly the same energy can have very different barriers, and the search can miss a lower one. Between HfO₂, Hf₀.₅Zr₀.₅O₂ and ZrO₂ on one electrode, beyond the usual shift between those films, 30% of the barriers differed by over 0.25 eV (14% of their mean), and the worst by 2.5 eV, which can reverse the change on switching. So such a difference may come from the face that was found, and not from the film or electrode."], "members": [{"member": "AlN", "note": "Its cell has 8 Å², with an electrode strained by up to 3%. It has doubts on the k-mesh.", "HSE06's edges on r²SCAN+rVV10's line-up": 3.36}, {"member": "Al₀.₆₇Sc₀.₃₃N", "note": "Its cell has 28 Å², with an electrode strained by up to 7%. It has doubts on a distorted electrode.", "HSE06's edges on r²SCAN+rVV10's line-up": 3.05}, {"member": "Al₀.₇₅Sc₀.₂₅N", "note": "Its cell has 36 Å², with an electrode strained by up to 7%.", "HSE06's edges on r²SCAN+rVV10's line-up": 3.0}, {"member": "GaN", "note": "Its cell has 9 Å², with an electrode strained by up to 5%. It has doubts on carriers that may spill into the film in r²SCAN+rVV10.", "HSE06's edges on r²SCAN+rVV10's line-up": 1.73}, {"member": "Ga₀.₆₇Sc₀.₃₃N", "note": "Its cell has 28 Å², with an electrode strained by up to 5%. It has doubts on a distorted electrode and the k-mesh. ", "HSE06's edges on r²SCAN+rVV10's line-up": 2.95}, {"member": "Zn₀.₆₇Mg₀.₃₃O", "note": "Its cell has 27 Å², with an electrode strained by up to 7%. It has doubts on a distorted electrode. ", "HSE06's edges on r²SCAN+rVV10's line-up": 1.66}]}, {"quantity": "the electron barrier at the top electrode, with the polarisation pointing towards it, in eV", "methods_and_checks": ["Each is a shorted, periodic stack at 0 K, relaxed in r²SCAN+rVV10 in VASP from one domain, with interfaces that the learned potential PET-MAD proposed. The other methods are single points on that structure. The electrodes are strained onto the film, by amounts and in cells that can differ between members. An alloy is one ordered arrangement. A stack with an electrode of pure Fe, Co or Ni has collinear spin, and any other has no spin, even if it's magnetic. A barrier is the distance from the Fermi level to the film's band edge, extrapolated to its outermost cations along the straight line of the electrostatic potential at its middle's atoms, whose slope is the field. In a polar (001) fluorite that line is fitted with a tail from each face, which falls to 31% a plane, so its field is the one that the middle would have without the faces' distortions. These ideal interfaces miss our marks against measured ones, which are rough, oxidised and full of defects. Our 52 barriers with HSE06's edges are a mean of 0.6 eV (28%) off, counting three that we couldn't calculate as wholly wrong, and their changes between electrodes 0.47 eV (94%), with 71% of signs right. In GaN the Fermi level always came out too near the valence band, by up to 1.2 eV. In our own tests, HSE06 in the whole stack differed from its edges alone by a mean of 0.15 eV, and by up to 0.7 (25%). An electrode twice as thick moved two stacks' barriers by up to 0.07 eV (3%), and Quantum ESPRESSO matched VASP's PBEsol barriers to a mean of 0.01 eV (under 1%). Faces of nearly the same energy can have very different barriers, and the search can miss a lower one. Between HfO₂, Hf₀.₅Zr₀.₅O₂ and ZrO₂ on one electrode, beyond the usual shift between those films, 30% of the barriers differed by over 0.25 eV (14% of their mean), and the worst by 2.5 eV, which can reverse the change on switching. So such a difference may come from the face that was found, and not from the film or electrode."], "members": [{"member": "AlN", "note": "Its cell has 8 Å², with an electrode strained by up to 3%. It has doubts on the k-mesh.", "r²SCAN+rVV10": 3.27, "PBEsol": 2.81, "LDA": 2.9, "RPBE": 2.9, "TASK": 4.12}, {"member": "Al₀.₆₇Sc₀.₃₃N", "note": "Its cell has 28 Å², with an electrode strained by up to 7%. It has doubts on a distorted electrode.", "r²SCAN+rVV10": 2.71, "PBEsol": 2.35, "LDA": 2.3, "RPBE": 2.48, "TASK": 3.24}, {"member": "Al₀.₇₅Sc₀.₂₅N", "note": "Its cell has 36 Å², with an electrode strained by up to 7%.", "r²SCAN+rVV10": 2.66, "PBEsol": 2.34, "LDA": 2.28, "RPBE": 2.47, "TASK": 3.09}, {"member": "GaN", "note": "Its cell has 9 Å², with an electrode strained by up to 5%. It has doubts on carriers that may spill into the film in r²SCAN+rVV10.", "r²SCAN+rVV10": 1.35, "PBEsol": 1.1, "LDA": 1.16, "RPBE": 1.18}, {"member": "Ga₀.₆₇Sc₀.₃₃N", "note": "Its cell has 28 Å², with an electrode strained by up to 5%. It has doubts on a distorted electrode and the k-mesh. ", "r²SCAN+rVV10": 2.62, "PBEsol": 2.28, "LDA": 2.32, "RPBE": 2.41}, {"member": "Zn₀.₆₇Mg₀.₃₃O", "note": "Its cell has 27 Å², with an electrode strained by up to 7%. It has doubts on a distorted electrode. ", "r²SCAN+rVV10": 1.27, "PBEsol": 0.92, "LDA": 0.92, "RPBE": 1.11}], "agreement": {"margin": 0.05, "all methods": {"on_each_member's_sign": {"agree": 6, "disagree": 0}, "on_each_pair's_order": {"agree": 12, "disagree": 0, "too_close_to_tell": 3}}, "PBEsol against r²SCAN+rVV10": {"on_each_member's_sign": {"agree": 6, "disagree": 0}, "on_each_pair's_order": {"agree": 13, "disagree": 0, "too_close_to_tell": 2}, "mean_difference": -0.347, "mean_absolute_difference_as_percent_of_the_mean_size": 15.0, "mean_absolute_difference_in_changes_between_members_as_percent_of_their_mean_size": 8.4}, "LDA against r²SCAN+rVV10": {"on_each_member's_sign": {"agree": 6, "disagree": 0}, "on_each_pair's_order": {"agree": 12, "disagree": 0, "too_close_to_tell": 3}, "mean_difference": -0.333, "mean_absolute_difference_as_percent_of_the_mean_size": 14.4, "mean_absolute_difference_in_changes_between_members_as_percent_of_their_mean_size": 9.6}, "RPBE against r²SCAN+rVV10": {"on_each_member's_sign": {"agree": 6, "disagree": 0}, "on_each_pair's_order": {"agree": 13, "disagree": 0, "too_close_to_tell": 2}, "mean_difference": -0.222, "mean_absolute_difference_as_percent_of_the_mean_size": 9.6, "mean_absolute_difference_in_changes_between_members_as_percent_of_their_mean_size": 8.9}, "TASK against r²SCAN+rVV10": {"on_each_member's_sign": {"agree": 3, "disagree": 0}, "on_each_pair's_order": {"agree": 2, "disagree": 0, "too_close_to_tell": 1}, "mean_difference": 0.603, "mean_absolute_difference_as_percent_of_the_mean_size": 20.9, "mean_absolute_difference_in_changes_between_members_as_percent_of_their_mean_size": 68.9}}}, {"quantity": "the electron barrier at the top electrode, with the polarisation pointing away from it, with HSE06's band edges, in eV", "methods_and_checks": ["Each is a shorted, periodic stack at 0 K, relaxed in r²SCAN+rVV10 in VASP from one domain, with interfaces that the learned potential PET-MAD proposed. The other methods are single points on that structure. The electrodes are strained onto the film, by amounts and in cells that can differ between members. An alloy is one ordered arrangement. A stack with an electrode of pure Fe, Co or Ni has collinear spin, and any other has no spin, even if it's magnetic. A barrier is the distance from the Fermi level to the film's band edge, extrapolated to its outermost cations along the straight line of the electrostatic potential at its middle's atoms, whose slope is the field. In a polar (001) fluorite that line is fitted with a tail from each face, which falls to 31% a plane, so its field is the one that the middle would have without the faces' distortions. The values with HSE06's edges are r²SCAN+rVV10's, moved by HSE06's shift of the edge in the film's bulk, so for one bulk their changes are r²SCAN+rVV10's own. These ideal interfaces miss our marks against measured ones, which are rough, oxidised and full of defects. Our 52 barriers with HSE06's edges are a mean of 0.6 eV (28%) off, counting three that we couldn't calculate as wholly wrong, and their changes between electrodes 0.47 eV (94%), with 71% of signs right. In GaN the Fermi level always came out too near the valence band, by up to 1.2 eV. In our own tests, HSE06 in the whole stack differed from its edges alone by a mean of 0.15 eV, and by up to 0.7 (25%). An electrode twice as thick moved two stacks' barriers by up to 0.07 eV (3%), and Quantum ESPRESSO matched VASP's PBEsol barriers to a mean of 0.01 eV (under 1%). Faces of nearly the same energy can have very different barriers, and the search can miss a lower one. Between HfO₂, Hf₀.₅Zr₀.₅O₂ and ZrO₂ on one electrode, beyond the usual shift between those films, 30% of the barriers differed by over 0.25 eV (14% of their mean), and the worst by 2.5 eV, which can reverse the change on switching. So such a difference may come from the face that was found, and not from the film or electrode."], "members": [{"member": "AlN", "note": "Its cell has 8 Å², with an electrode strained by up to 3%. It has doubts on the k-mesh.", "HSE06's edges on r²SCAN+rVV10's line-up": 2.14}, {"member": "Al₀.₆₇Sc₀.₃₃N", "note": "Its cell has 28 Å², with an electrode strained by up to 7%. It has doubts on a distorted electrode.", "HSE06's edges on r²SCAN+rVV10's line-up": 1.61}, {"member": "Al₀.₇₅Sc₀.₂₅N", "note": "Its cell has 36 Å², with an electrode strained by up to 7%.", "HSE06's edges on r²SCAN+rVV10's line-up": 1.68}, {"member": "GaN", "note": "Its cell has 9 Å², with an electrode strained by up to 5%. It has doubts on carriers that may spill into the film in r²SCAN+rVV10.", "HSE06's edges on r²SCAN+rVV10's line-up": 0.28}, {"member": "Ga₀.₆₇Sc₀.₃₃N", "note": "Its cell has 28 Å², with an electrode strained by up to 5%. It has doubts on a distorted electrode and the k-mesh. ", "HSE06's edges on r²SCAN+rVV10's line-up": 2.01}, {"member": "Zn₀.₆₇Mg₀.₃₃O", "note": "Its cell has 27 Å², with an electrode strained by up to 7%. It has doubts on a distorted electrode. ", "HSE06's edges on r²SCAN+rVV10's line-up": -0.72}]}, {"quantity": "the electron barrier at the top electrode, with the polarisation pointing away from it, in eV", "methods_and_checks": ["Each is a shorted, periodic stack at 0 K, relaxed in r²SCAN+rVV10 in VASP from one domain, with interfaces that the learned potential PET-MAD proposed. The other methods are single points on that structure. The electrodes are strained onto the film, by amounts and in cells that can differ between members. An alloy is one ordered arrangement. A stack with an electrode of pure Fe, Co or Ni has collinear spin, and any other has no spin, even if it's magnetic. A barrier is the distance from the Fermi level to the film's band edge, extrapolated to its outermost cations along the straight line of the electrostatic potential at its middle's atoms, whose slope is the field. In a polar (001) fluorite that line is fitted with a tail from each face, which falls to 31% a plane, so its field is the one that the middle would have without the faces' distortions. These ideal interfaces miss our marks against measured ones, which are rough, oxidised and full of defects. Our 52 barriers with HSE06's edges are a mean of 0.6 eV (28%) off, counting three that we couldn't calculate as wholly wrong, and their changes between electrodes 0.47 eV (94%), with 71% of signs right. In GaN the Fermi level always came out too near the valence band, by up to 1.2 eV. In our own tests, HSE06 in the whole stack differed from its edges alone by a mean of 0.15 eV, and by up to 0.7 (25%). An electrode twice as thick moved two stacks' barriers by up to 0.07 eV (3%), and Quantum ESPRESSO matched VASP's PBEsol barriers to a mean of 0.01 eV (under 1%). Faces of nearly the same energy can have very different barriers, and the search can miss a lower one. Between HfO₂, Hf₀.₅Zr₀.₅O₂ and ZrO₂ on one electrode, beyond the usual shift between those films, 30% of the barriers differed by over 0.25 eV (14% of their mean), and the worst by 2.5 eV, which can reverse the change on switching. So such a difference may come from the face that was found, and not from the film or electrode."], "members": [{"member": "AlN", "note": "Its cell has 8 Å², with an electrode strained by up to 3%. It has doubts on the k-mesh.", "r²SCAN+rVV10": 2.04, "PBEsol": 1.62, "LDA": 1.74, "RPBE": 1.71, "TASK": 2.78}, {"member": "Al₀.₆₇Sc₀.₃₃N", "note": "Its cell has 28 Å², with an electrode strained by up to 7%. It has doubts on a distorted electrode.", "r²SCAN+rVV10": 1.27, "PBEsol": 1.05, "LDA": 1.02, "RPBE": 1.15, "TASK": 1.61}, {"member": "Al₀.₇₅Sc₀.₂₅N", "note": "Its cell has 36 Å², with an electrode strained by up to 7%.", "r²SCAN+rVV10": 1.34, "PBEsol": 1.12, "LDA": 1.08, "RPBE": 1.23, "TASK": 1.65}, {"member": "GaN", "note": "Its cell has 9 Å², with an electrode strained by up to 5%. It has doubts on carriers that may spill into the film in r²SCAN+rVV10.", "r²SCAN+rVV10": -0.09, "PBEsol": -0.23, "LDA": -0.16, "RPBE": -0.18}, {"member": "Ga₀.₆₇Sc₀.₃₃N", "note": "Its cell has 28 Å², with an electrode strained by up to 5%. It has doubts on a distorted electrode and the k-mesh. ", "r²SCAN+rVV10": 1.68, "PBEsol": 1.42, "LDA": 1.47, "RPBE": 1.53}, {"member": "Zn₀.₆₇Mg₀.₃₃O", "note": "Its cell has 27 Å², with an electrode strained by up to 7%. It has doubts on a distorted electrode. ", "r²SCAN+rVV10": -1.11, "PBEsol": -1.16, "LDA": -1.15, "RPBE": -1.12}], "agreement": {"margin": 0.05, "all methods": {"on_each_member's_sign": {"agree": 6, "disagree": 0}, "on_each_pair's_order": {"agree": 14, "disagree": 0, "too_close_to_tell": 1}}, "PBEsol against r²SCAN+rVV10": {"on_each_member's_sign": {"agree": 6, "disagree": 0}, "on_each_pair's_order": {"agree": 15, "disagree": 0}, "mean_difference": -0.218, "mean_absolute_difference_as_percent_of_the_mean_size": 17.4, "mean_absolute_difference_in_changes_between_members_as_percent_of_their_mean_size": 10.5}, "LDA against r²SCAN+rVV10": {"on_each_member's_sign": {"agree": 6, "disagree": 0}, "on_each_pair's_order": {"agree": 15, "disagree": 0}, "mean_difference": -0.188, "mean_absolute_difference_as_percent_of_the_mean_size": 15.0, "mean_absolute_difference_in_changes_between_members_as_percent_of_their_mean_size": 9.0}, "RPBE against r²SCAN+rVV10": {"on_each_member's_sign": {"agree": 6, "disagree": 0}, "on_each_pair's_order": {"agree": 15, "disagree": 0}, "mean_difference": -0.135, "mean_absolute_difference_as_percent_of_the_mean_size": 10.8, "mean_absolute_difference_in_changes_between_members_as_percent_of_their_mean_size": 8.5}, "TASK against r²SCAN+rVV10": {"on_each_member's_sign": {"agree": 3, "disagree": 0}, "on_each_pair's_order": {"agree": 2, "disagree": 0, "too_close_to_tell": 1}, "mean_difference": 0.463, "mean_absolute_difference_as_percent_of_the_mean_size": 29.9, "mean_absolute_difference_in_changes_between_members_as_percent_of_their_mean_size": 55.8}}}, {"quantity": "the upward polarisation in the film's middle, as a share of the bulk's at the same strain, after relaxing from the upward state", "methods_and_checks": ["Each is a shorted, periodic stack at 0 K, relaxed in r²SCAN+rVV10 in VASP from one domain, with interfaces that the learned potential PET-MAD proposed. The other methods are single points on that structure. The electrodes are strained onto the film, by amounts and in cells that can differ between members. An alloy is one ordered arrangement. A stack with an electrode of pure Fe, Co or Ni has collinear spin, and any other has no spin, even if it's magnetic. The barriers' changes on switching also miss our mark. Eight are a mean of 0.7 eV (130%) from measured ones, which is worse than guessing no change. SrRuO₃'s screening length on BaTiO₃ is 2.1 and 3.4 times two measured ones. An electrode twice as thick moved two stacks' changes by 0.05 eV (14 and 10%). Faces of nearly the same energy can have very different barriers, and the search can miss a lower one. Between HfO₂, Hf₀.₅Zr₀.₅O₂ and ZrO₂ on one electrode, beyond the usual shift between those films, 30% of the barriers differed by over 0.25 eV (14% of their mean), and the worst by 2.5 eV, which can reverse the change on switching. So such a difference may come from the face that was found, and not from the film or electrode."], "members": [{"member": "AlN", "note": "Its cell has 8 Å², with an electrode strained by up to 3%. It has doubts on the k-mesh.", "r²SCAN+rVV10": 1.02}, {"member": "Al₀.₆₇Sc₀.₃₃N", "note": "Its cell has 28 Å², with an electrode strained by up to 7%. It has doubts on a distorted electrode.", "r²SCAN+rVV10": 1.08}, {"member": "Al₀.₇₅Sc₀.₂₅N", "note": "Its cell has 36 Å², with an electrode strained by up to 7%.", "r²SCAN+rVV10": 1.05}, {"member": "GaN", "note": "Its cell has 9 Å², with an electrode strained by up to 5%. It has doubts on carriers that may spill into the film in r²SCAN+rVV10.", "r²SCAN+rVV10": 1.02}, {"member": "Ga₀.₆₇Sc₀.₃₃N", "note": "Its cell has 28 Å², with an electrode strained by up to 5%. It has doubts on a distorted electrode and the k-mesh. ", "r²SCAN+rVV10": 1.03}, {"member": "Zn₀.₆₇Mg₀.₃₃O", "note": "Its cell has 27 Å², with an electrode strained by up to 7%. It has doubts on a distorted electrode. ", "r²SCAN+rVV10": 1.07}]}, {"quantity": "the top electrode's electron barrier with the polarisation pointing away from it, less that with it pointing towards it, in eV", "methods_and_checks": ["Each is a shorted, periodic stack at 0 K, relaxed in r²SCAN+rVV10 in VASP from one domain, with interfaces that the learned potential PET-MAD proposed. The other methods are single points on that structure. The electrodes are strained onto the film, by amounts and in cells that can differ between members. An alloy is one ordered arrangement. A stack with an electrode of pure Fe, Co or Ni has collinear spin, and any other has no spin, even if it's magnetic. A barrier is the distance from the Fermi level to the film's band edge, extrapolated to its outermost cations along the straight line of the electrostatic potential at its middle's atoms, whose slope is the field. In a polar (001) fluorite that line is fitted with a tail from each face, which falls to 31% a plane, so its field is the one that the middle would have without the faces' distortions. A cubic electrode on a perovskite starts from one registry in both polarities, and otherwise each polarity has its own lowest interfaces. A change in their bonding can outweigh the imperfect screening, and reverse the sign. The barriers' changes on switching also miss our mark. Eight are a mean of 0.7 eV (130%) from measured ones, which is worse than guessing no change. SrRuO₃'s screening length on BaTiO₃ is 2.1 and 3.4 times two measured ones. An electrode twice as thick moved two stacks' changes by 0.05 eV (14 and 10%). Faces of nearly the same energy can have very different barriers, and the search can miss a lower one. Between HfO₂, Hf₀.₅Zr₀.₅O₂ and ZrO₂ on one electrode, beyond the usual shift between those films, 30% of the barriers differed by over 0.25 eV (14% of their mean), and the worst by 2.5 eV, which can reverse the change on switching. So such a difference may come from the face that was found, and not from the film or electrode."], "members": [{"member": "AlN", "note": "Its cell has 8 Å², with an electrode strained by up to 3%. It has doubts on the k-mesh.", "r²SCAN+rVV10": -1.22, "PBEsol": -1.19, "LDA": -1.16, "RPBE": -1.19, "TASK": -1.34}, {"member": "Al₀.₆₇Sc₀.₃₃N", "note": "Its cell has 28 Å², with an electrode strained by up to 7%. It has doubts on a distorted electrode.", "r²SCAN+rVV10": -1.44, "PBEsol": -1.3, "LDA": -1.28, "RPBE": -1.33, "TASK": -1.63}, {"member": "Al₀.₇₅Sc₀.₂₅N", "note": "Its cell has 36 Å², with an electrode strained by up to 7%.", "r²SCAN+rVV10": -1.32, "PBEsol": -1.23, "LDA": -1.2, "RPBE": -1.24, "TASK": -1.44}, {"member": "GaN", "note": "Its cell has 9 Å², with an electrode strained by up to 5%. It has doubts on carriers that may spill into the film in r²SCAN+rVV10.", "r²SCAN+rVV10": -1.44, "PBEsol": -1.33, "LDA": -1.32, "RPBE": -1.36}, {"member": "Ga₀.₆₇Sc₀.₃₃N", "note": "Its cell has 28 Å², with an electrode strained by up to 5%. It has doubts on a distorted electrode and the k-mesh. ", "r²SCAN+rVV10": -0.94, "PBEsol": -0.86, "LDA": -0.85, "RPBE": -0.88}, {"member": "Zn₀.₆₇Mg₀.₃₃O", "note": "Its cell has 27 Å², with an electrode strained by up to 7%. It has doubts on a distorted electrode. ", "r²SCAN+rVV10": -2.38, "PBEsol": -2.07, "LDA": -2.07, "RPBE": -2.22}], "agreement": {"margin": 0.05, "all methods": {"on_each_member's_sign": {"agree": 6, "disagree": 0}, "on_each_pair's_order": {"agree": 13, "disagree": 0, "too_close_to_tell": 2}}, "PBEsol against r²SCAN+rVV10": {"on_each_member's_sign": {"agree": 6, "disagree": 0}, "on_each_pair's_order": {"agree": 13, "disagree": 0, "too_close_to_tell": 2}, "mean_difference": 0.127, "mean_absolute_difference_as_percent_of_the_mean_size": 8.7, "mean_absolute_difference_in_changes_between_members_as_percent_of_their_mean_size": 20.1}, "LDA against r²SCAN+rVV10": {"on_each_member's_sign": {"agree": 6, "disagree": 0}, "on_each_pair's_order": {"agree": 13, "disagree": 0, "too_close_to_tell": 2}, "mean_difference": 0.143, "mean_absolute_difference_as_percent_of_the_mean_size": 9.8, "mean_absolute_difference_in_changes_between_members_as_percent_of_their_mean_size": 18.3}, "RPBE against r²SCAN+rVV10": {"on_each_member's_sign": {"agree": 6, "disagree": 0}, "on_each_pair's_order": {"agree": 13, "disagree": 0, "too_close_to_tell": 2}, "mean_difference": 0.0867, "mean_absolute_difference_as_percent_of_the_mean_size": 5.9, "mean_absolute_difference_in_changes_between_members_as_percent_of_their_mean_size": 10.0}, "TASK against r²SCAN+rVV10": {"on_each_member's_sign": {"agree": 3, "disagree": 0}, "on_each_pair's_order": {"agree": 3, "disagree": 0}, "mean_difference": -0.143, "mean_absolute_difference_as_percent_of_the_mean_size": 10.8, "mean_absolute_difference_in_changes_between_members_as_percent_of_their_mean_size": 31.8}}}, {"quantity": "the top electrode's effective screening length, in Å", "methods_and_checks": ["Each is a shorted, periodic stack at 0 K, relaxed in r²SCAN+rVV10 in VASP from one domain, with interfaces that the learned potential PET-MAD proposed. The other methods are single points on that structure. The electrodes are strained onto the film, by amounts and in cells that can differ between members. An alloy is one ordered arrangement. A stack with an electrode of pure Fe, Co or Ni has collinear spin, and any other has no spin, even if it's magnetic. A barrier is the distance from the Fermi level to the film's band edge, extrapolated to its outermost cations along the straight line of the electrostatic potential at its middle's atoms, whose slope is the field. In a polar (001) fluorite that line is fitted with a tail from each face, which falls to 31% a plane, so its field is the one that the middle would have without the faces' distortions. The effective screening length is ε₀ times the barrier's change on switching, over the displacement field's. A cubic electrode on a perovskite starts from one registry in both polarities, and otherwise each polarity has its own lowest interfaces. A change in their bonding can outweigh the imperfect screening, and reverse the sign. The barriers' changes on switching also miss our mark. Eight are a mean of 0.7 eV (130%) from measured ones, which is worse than guessing no change. SrRuO₃'s screening length on BaTiO₃ is 2.1 and 3.4 times two measured ones. An electrode twice as thick moved two stacks' changes by 0.05 eV (14 and 10%). Faces of nearly the same energy can have very different barriers, and the search can miss a lower one. Between HfO₂, Hf₀.₅Zr₀.₅O₂ and ZrO₂ on one electrode, beyond the usual shift between those films, 30% of the barriers differed by over 0.25 eV (14% of their mean), and the worst by 2.5 eV, which can reverse the change on switching. So such a difference may come from the face that was found, and not from the film or electrode."], "members": [{"member": "AlN", "note": "Its cell has 8 Å², with an electrode strained by up to 3%. It has doubts on the k-mesh.", "r²SCAN+rVV10": -0.038}, {"member": "Al₀.₆₇Sc₀.₃₃N", "note": "Its cell has 28 Å², with an electrode strained by up to 7%. It has doubts on a distorted electrode.", "r²SCAN+rVV10": -0.054}, {"member": "Al₀.₇₅Sc₀.₂₅N", "note": "Its cell has 36 Å², with an electrode strained by up to 7%.", "r²SCAN+rVV10": -0.046}, {"member": "GaN", "note": "Its cell has 9 Å², with an electrode strained by up to 5%. It has doubts on carriers that may spill into the film in r²SCAN+rVV10.", "r²SCAN+rVV10": -0.045}, {"member": "Ga₀.₆₇Sc₀.₃₃N", "note": "Its cell has 28 Å², with an electrode strained by up to 5%. It has doubts on a distorted electrode and the k-mesh. ", "r²SCAN+rVV10": -0.034}, {"member": "Zn₀.₆₇Mg₀.₃₃O", "note": "Its cell has 27 Å², with an electrode strained by up to 7%. It has doubts on a distorted electrode. ", "r²SCAN+rVV10": -0.113}]}, {"quantity": "the field along the polarisation, in MV/cm", "methods_and_checks": ["Each is a shorted, periodic stack at 0 K, relaxed in r²SCAN+rVV10 in VASP from one domain, with interfaces that the learned potential PET-MAD proposed. The other methods are single points on that structure. The electrodes are strained onto the film, by amounts and in cells that can differ between members. An alloy is one ordered arrangement. A stack with an electrode of pure Fe, Co or Ni has collinear spin, and any other has no spin, even if it's magnetic. A barrier is the distance from the Fermi level to the film's band edge, extrapolated to its outermost cations along the straight line of the electrostatic potential at its middle's atoms, whose slope is the field. In a polar (001) fluorite that line is fitted with a tail from each face, which falls to 31% a plane, so its field is the one that the middle would have without the faces' distortions. A cubic electrode on a perovskite starts from one registry in both polarities, and otherwise each polarity has its own lowest interfaces. A change in their bonding can outweigh the imperfect screening, and reverse the sign. The barriers' changes on switching also miss our mark. Eight are a mean of 0.7 eV (130%) from measured ones, which is worse than guessing no change. SrRuO₃'s screening length on BaTiO₃ is 2.1 and 3.4 times two measured ones. An electrode twice as thick moved two stacks' changes by 0.05 eV (14 and 10%). Faces of nearly the same energy can have very different barriers, and the search can miss a lower one. Between HfO₂, Hf₀.₅Zr₀.₅O₂ and ZrO₂ on one electrode, beyond the usual shift between those films, 30% of the barriers differed by over 0.25 eV (14% of their mean), and the worst by 2.5 eV, which can reverse the change on switching. So such a difference may come from the face that was found, and not from the film or electrode."], "members": [{"member": "AlN", "note": "Its cell has 8 Å², with an electrode strained by up to 3%. It has doubts on the k-mesh.", "r²SCAN+rVV10": 7.01, "PBEsol": 6.79, "LDA": 6.64, "RPBE": 6.84, "TASK": 7.69}, {"member": "Al₀.₆₇Sc₀.₃₃N", "note": "Its cell has 28 Å², with an electrode strained by up to 7%. It has doubts on a distorted electrode.", "r²SCAN+rVV10": 8.23, "PBEsol": 7.41, "LDA": 7.29, "RPBE": 7.56, "TASK": 9.29}, {"member": "Al₀.₇₅Sc₀.₂₅N", "note": "Its cell has 36 Å², with an electrode strained by up to 7%.", "r²SCAN+rVV10": 7.48, "PBEsol": 6.96, "LDA": 6.78, "RPBE": 7.04, "TASK": 8.14}, {"member": "GaN", "note": "Its cell has 9 Å², with an electrode strained by up to 5%. It has doubts on carriers that may spill into the film in r²SCAN+rVV10.", "r²SCAN+rVV10": 7.94, "PBEsol": 7.33, "LDA": 7.27, "RPBE": 7.47}, {"member": "Ga₀.₆₇Sc₀.₃₃N", "note": "Its cell has 28 Å², with an electrode strained by up to 5%. It has doubts on a distorted electrode and the k-mesh. ", "r²SCAN+rVV10": 5.14, "PBEsol": 4.73, "LDA": 4.67, "RPBE": 4.81}, {"member": "Zn₀.₆₇Mg₀.₃₃O", "note": "Its cell has 27 Å², with an electrode strained by up to 7%. It has doubts on a distorted electrode. ", "r²SCAN+rVV10": 13.02, "PBEsol": 11.32, "LDA": 11.31, "RPBE": 12.15}], "agreement": {"margin": 0.3, "all methods": {"on_each_member's_sign": {"agree": 6, "disagree": 0}, "on_each_pair's_order": {"agree": 13, "disagree": 0, "too_close_to_tell": 2}}, "PBEsol against r²SCAN+rVV10": {"on_each_member's_sign": {"agree": 6, "disagree": 0}, "on_each_pair's_order": {"agree": 13, "disagree": 0, "too_close_to_tell": 2}, "mean_difference": -0.713, "mean_absolute_difference_as_percent_of_the_mean_size": 8.8, "mean_absolute_difference_in_changes_between_members_as_percent_of_their_mean_size": 20.0}, "LDA against r²SCAN+rVV10": {"on_each_member's_sign": {"agree": 6, "disagree": 0}, "on_each_pair's_order": {"agree": 13, "disagree": 0, "too_close_to_tell": 2}, "mean_difference": -0.81, "mean_absolute_difference_as_percent_of_the_mean_size": 10.0, "mean_absolute_difference_in_changes_between_members_as_percent_of_their_mean_size": 18.7}, "RPBE against r²SCAN+rVV10": {"on_each_member's_sign": {"agree": 6, "disagree": 0}, "on_each_pair's_order": {"agree": 13, "disagree": 0, "too_close_to_tell": 2}, "mean_difference": -0.492, "mean_absolute_difference_as_percent_of_the_mean_size": 6.0, "mean_absolute_difference_in_changes_between_members_as_percent_of_their_mean_size": 10.5}, "TASK against r²SCAN+rVV10": {"on_each_member's_sign": {"agree": 3, "disagree": 0}, "on_each_pair's_order": {"agree": 3, "disagree": 0}, "mean_difference": 0.8, "mean_absolute_difference_as_percent_of_the_mean_size": 10.6, "mean_absolute_difference_in_changes_between_members_as_percent_of_their_mean_size": 32.8}}}, {"quantity": "the electron barrier with the polarisation pointing away from the electrode, where HSE06 was also run in the whole stack, in eV", "methods_and_checks": ["Each is a shorted, periodic stack at 0 K, relaxed in r²SCAN+rVV10 in VASP from one domain, with interfaces that the learned potential PET-MAD proposed. The other methods are single points on that structure. The electrodes are strained onto the film, by amounts and in cells that can differ between members. An alloy is one ordered arrangement. A stack with an electrode of pure Fe, Co or Ni has collinear spin, and any other has no spin, even if it's magnetic. A barrier is the distance from the Fermi level to the film's band edge, extrapolated to its outermost cations along the straight line of the electrostatic potential at its middle's atoms, whose slope is the field. In a polar (001) fluorite that line is fitted with a tail from each face, which falls to 31% a plane, so its field is the one that the middle would have without the faces' distortions. The values with HSE06's edges are r²SCAN+rVV10's, moved by HSE06's shift of the edge in the film's bulk, so for one bulk their changes are r²SCAN+rVV10's own. These ideal interfaces miss our marks against measured ones, which are rough, oxidised and full of defects. Our 52 barriers with HSE06's edges are a mean of 0.6 eV (28%) off, counting three that we couldn't calculate as wholly wrong, and their changes between electrodes 0.47 eV (94%), with 71% of signs right. In GaN the Fermi level always came out too near the valence band, by up to 1.2 eV. In our own tests, HSE06 in the whole stack differed from its edges alone by a mean of 0.15 eV, and by up to 0.7 (25%). An electrode twice as thick moved two stacks' barriers by up to 0.07 eV (3%), and Quantum ESPRESSO matched VASP's PBEsol barriers to a mean of 0.01 eV (under 1%). Faces of nearly the same energy can have very different barriers, and the search can miss a lower one. Between HfO₂, Hf₀.₅Zr₀.₅O₂ and ZrO₂ on one electrode, beyond the usual shift between those films, 30% of the barriers differed by over 0.25 eV (14% of their mean), and the worst by 2.5 eV, which can reverse the change on switching. So such a difference may come from the face that was found, and not from the film or electrode."], "members": [{"member": "AlN", "note": "Its cell has 8 Å², with an electrode strained by up to 3%. It has doubts on the k-mesh.", "HSE06's edges on r²SCAN+rVV10's line-up": 2.14, "HSE06 in the whole stack": 2.3}, {"member": "Al₀.₆₇Sc₀.₃₃N", "note": "Its cell has 28 Å², with an electrode strained by up to 7%. It has doubts on a distorted electrode.", "HSE06's edges on r²SCAN+rVV10's line-up": 1.61, "HSE06 in the whole stack": 1.65}], "agreement": {"margin": 0.05, "HSE06 in the whole stack against HSE06's edges on r²SCAN+rVV10's line-up": {"on_each_member's_sign": {"agree": 2, "disagree": 0}, "on_each_pair's_order": {"agree": 1, "disagree": 0}, "mean_difference": 0.1, "mean_absolute_difference_as_percent_of_the_mean_size": 5.3, "mean_absolute_difference_in_changes_between_members_as_percent_of_their_mean_size": 22.6}}}, {"quantity": "the electron barrier with the polarisation pointing towards the electrode, where HSE06 was also run in the whole stack, in eV", "methods_and_checks": ["Each is a shorted, periodic stack at 0 K, relaxed in r²SCAN+rVV10 in VASP from one domain, with interfaces that the learned potential PET-MAD proposed. The other methods are single points on that structure. The electrodes are strained onto the film, by amounts and in cells that can differ between members. An alloy is one ordered arrangement. A stack with an electrode of pure Fe, Co or Ni has collinear spin, and any other has no spin, even if it's magnetic. A barrier is the distance from the Fermi level to the film's band edge, extrapolated to its outermost cations along the straight line of the electrostatic potential at its middle's atoms, whose slope is the field. In a polar (001) fluorite that line is fitted with a tail from each face, which falls to 31% a plane, so its field is the one that the middle would have without the faces' distortions. The values with HSE06's edges are r²SCAN+rVV10's, moved by HSE06's shift of the edge in the film's bulk, so for one bulk their changes are r²SCAN+rVV10's own. These ideal interfaces miss our marks against measured ones, which are rough, oxidised and full of defects. Our 52 barriers with HSE06's edges are a mean of 0.6 eV (28%) off, counting three that we couldn't calculate as wholly wrong, and their changes between electrodes 0.47 eV (94%), with 71% of signs right. In GaN the Fermi level always came out too near the valence band, by up to 1.2 eV. In our own tests, HSE06 in the whole stack differed from its edges alone by a mean of 0.15 eV, and by up to 0.7 (25%). An electrode twice as thick moved two stacks' barriers by up to 0.07 eV (3%), and Quantum ESPRESSO matched VASP's PBEsol barriers to a mean of 0.01 eV (under 1%). Faces of nearly the same energy can have very different barriers, and the search can miss a lower one. Between HfO₂, Hf₀.₅Zr₀.₅O₂ and ZrO₂ on one electrode, beyond the usual shift between those films, 30% of the barriers differed by over 0.25 eV (14% of their mean), and the worst by 2.5 eV, which can reverse the change on switching. So such a difference may come from the face that was found, and not from the film or electrode."], "members": [{"member": "AlN", "note": "Its cell has 8 Å², with an electrode strained by up to 3%. It has doubts on the k-mesh.", "HSE06's edges on r²SCAN+rVV10's line-up": 3.36, "HSE06 in the whole stack": 3.43}, {"member": "Al₀.₆₇Sc₀.₃₃N", "note": "Its cell has 28 Å², with an electrode strained by up to 7%. It has doubts on a distorted electrode.", "HSE06's edges on r²SCAN+rVV10's line-up": 3.05, "HSE06 in the whole stack": 3.28}], "agreement": {"margin": 0.05, "HSE06 in the whole stack against HSE06's edges on r²SCAN+rVV10's line-up": {"on_each_member's_sign": {"agree": 2, "disagree": 0}, "on_each_pair's_order": {"agree": 1, "disagree": 0}, "mean_difference": 0.15, "mean_absolute_difference_as_percent_of_the_mean_size": 4.7, "mean_absolute_difference_in_changes_between_members_as_percent_of_their_mean_size": 51.6}}}]}